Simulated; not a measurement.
{"formula": "HfAs", "space_group": "P6_3/mmc", "property": "Raman spectrum", "method": {"name": "harmonic modes at Γ, from force constants by perturbation theory in r²SCAN", "program": "The DFT code, with our own scripts for the modes and their symmetries", "known_error": "In our tests on 8 metals, half of 23 measured Raman lines were met within 2.1%, but three were 13 to 15% off."}, "notes": ["Only a few kinds of bond are examined in naming a mode's motion, so it may also stretch others.", "The lines' areas aren't calculated.", "The k-points can move a metal's low modes far: in our tests a denser mesh raised one by half in one metal, and made a large imaginary one real in another.", "The values leave out spin–orbit coupling."], "caution": "Some of these results are doubtful; see the notes after them.", "values": {"lines_allowed_by_symmetry": 4, "strongest_line_cm-1": null, "strongest_line_percent_of_area": null, "strongest_line_efficiency_1e-9_per_cm_per_sr": null, "total_efficiency_1e-9_per_cm_per_sr": null, "lines": [{"frequency_cm-1": 86, "symmetry": "E2g", "kinetic_energy_and_motion": "Hf 80%, As 20%"}, {"frequency_cm-1": 118, "symmetry": "E1g", "kinetic_energy_and_motion": "Hf 100%"}, {"frequency_cm-1": 152, "symmetry": "A1g", "kinetic_energy_and_motion": "Hf 100%"}, {"frequency_cm-1": 181, "symmetry": "E2g", "kinetic_energy_and_motion": "As 80%, Hf 20%; stretches Hf–As"}], "optical_modes_by_where_symmetry_allows_them": {"Raman": "A1g + E1g + 2E2g", "infrared": "2A2u + 2E1u", "neither Raman nor infrared": "2B1g + 2B2u + 2E2u"}}, "structure": {"cell": {"a": 3.793, "c": 12.684}, "sites": [["Hf", "4f", "1/3", "2/3", 0.6172], ["As", "2a", 0, 0, 0], ["As", "2c", "1/3", "2/3", 0.25]], "relaxed_in": "r²SCAN", "starting_structure": "a calculated one from the Materials Project"}, "ground_state": {"method": "r²SCAN", "program": "dft", "energy_above_hull_meV_per_atom": 0, "magnetic_order": "none"}, "notes_on_the_results": {"notes": ["In r²SCAN the crystal has no gap, so any laser would be in resonance.", "A separate calculation of its harmonic spectrum, by frozen waves, found no imaginary mode at its own wavevectors.", "The remaining notes are on the crystal's structure and ground state.", "Only estimates put some other structures of this formula higher, so one may still be lower. They rest partly on a stored DFT result in the DFT code's r²SCAN+rVV10, shifted by a fit to the scale of the DFT code's r²SCAN, and partly on a structure that a learned potential relaxed, and DFT didn't."]}, "run_times": {"this_property": ["r²SCAN DFPT Γ-point phonons with their ground state (8 atoms, 676 k-points): 6.2 min on 16 vCPUs (AMD EPYC)."]}}